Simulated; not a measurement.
{"formula": "Y8CoAu2", "space_group": "C2/m", "property": "magnetic moments under pressure", "method": {"name": "r²SCAN, from cells of slightly less and more volume with the shape and atoms relaxed, at 0 K", "program": "dft", "known_error": "In our tests of r²SCAN on three strongly magnetic metals, the net moment's fall with pressure was within 12% of the measured one in two of them, but three times too small in YFe₂, and in 29 crystals whose d ln m/d ln V was 1 or more, another meta-GGA found no magnetic order in half, and typically differed by a factor of two in the rest."}, "notes": ["The values leave out spin–orbit coupling.", "The remaining notes are on the crystal's structure and ground state.", "r²SCAN puts the magnetic metals Cr, Fe and Co too low in energy beside many of their compounds, so one that has been made can seem unstable, most of all where that element is among its competing phases.", "r²SCAN can give a metal moments that are too large, or that the real one lacks, and can choose the wrong order."], "caution": "The crystal's structure or ground state is in some doubt; see the notes after the results.", "values": {"log_moment_slope_with_log_volume": 1.02, "hydrostatic_bulk_modulus_GPa": 55.8}, "structure": {"cell": {"a": 17.503, "b": 5.155, "c": 6.79, "beta": 106.5}, "sites": [["Y", "4i", 0.09, 0, 0.4396], ["Y", "4i", 0.1617, 0, 0.9671], ["Y", "4i", 0.2997, 0, 0.6886], ["Y", "4i", 0.47, 0, 0.2101], ["Co", "2a", 0, 0, 0], ["Au", "4i", 0.3129, 0, 0.2798]], "relaxed_in": "r²SCAN", "starting_structure": "a guess, made by putting other elements into a known structure and scaling its cell"}, "ground_state": {"method": "r²SCAN", "program": "dft", "energy_above_hull_meV_per_atom": 41, "magnetic_order": "antiferromagnetic", "kind_of_order_is_decided_in_this_method": false}, "notes_on_the_results": {"notes": ["With 2% less and more volume (steps of 0.02 in ln V), and the shape and atoms relaxed, in the same magnetic order, the pressure changes by +1.16 and −1.08 GPa, which is a bulk modulus of 55.8 GPa. Each 1% of volume changes a by 0.36%, b by 0.32% and c by 0.29%, and the angles too.", "The integral of the spin density's size, which is 0.36 μB per atom, changes by −2.16% when squeezed and by +1.93% when stretched, so d ln m/d ln V is 1.02.", "The remaining notes are on the crystal's structure and ground state.", "The magnetic order is undecided, since the lowest states are too close to rank with confidence."]}, "run_times": {"this_property": ["r²SCAN relaxation in a fixed cell, 7 runs (22 atoms, 168 k-points, spin-polarised): from 2.1 min (1 step) to 4.4 min (4 steps) on 16 vCPUs (Intel Xeon), summing to 23 min."]}}